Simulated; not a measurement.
{"formula": "SrRuRhGe2", "space_group": "I-4m2", "property": "Mössbauer parameters", "of": {"nucleus": "99Ru"}, "method": {"name": "r²SCAN", "program": "dft", "known_error": "In our tests its isomer shifts missed 11 measured ones by 0.06 mm/s on average, of a range of 1.9."}, "notes": ["The parameters are for atoms at rest. Velocities are for the γ ray of 89.4 keV. The coupling is eQVzz, for the excited level's tabulated quadrupole moment Q of +231 mb (Stone, IAEA, INDC(NDS)-0833, 2021).", "The isomer shift is against Ru metal, from the density at the nucleus by a straight line that is fitted to the measured shifts of 11 sites. Four of those are complex ions, which we calculated in salts of our own choice. We haven't compared this nucleus's calculated couplings with measured ones."], "values": {"sites": {"Ru": {"isomer_shift_mm_per_s": -0.5, "quadrupole_coupling_mm_per_s": 0.14, "Vzz_1e21_V_per_m2": 1.76, "asymmetry": 0, "Vzz_axis": "along c"}}}, "structure": {"cell": {"a": 4.256, "c": 10.57}, "sites": [["Sr", "2a", 0, 0, 0], ["Ru", "2c", 0, 0.5, 0.25], ["Rh", "2d", 0, 0.5, 0.75], ["Ge", "4e", 0, 0, 0.3621]], "relaxed_in": "r²SCAN", "starting_structure": "a calculated one from the Open Quantum Materials Database"}, "ground_state": {"method": "r²SCAN", "program": "dft", "energy_above_hull_meV_per_atom": 0, "magnetic_order": "none"}, "notes_on_the_results": {"notes": ["By Löwdin's projections, Ru's d orbitals hold 7.51 electrons, and dxy + dx²−y² − (dxz + dyz)/2 − dz² is −0.24, with z along the axis of Vzz. These counts move charge from anions to cations, so they compare only between sites with like neighbours, and to about 0.03 electron. A positive imbalance makes Vzz more positive, but uneven p orbitals, which aren't counted, often outweigh it."]}, "run_times": {"this_property": ["r²SCAN single point with electric field gradients, 2 runs (5 atoms): 24 s (1,944 k-points) and 50 s (4,000 k-points) on 4 vCPUs (AMD EPYC).", "r²SCAN single point (5 atoms, 864 k-points): 18 s on 4 vCPUs (AMD EPYC).", "Together these used 6.1 vCPU-minutes."]}}